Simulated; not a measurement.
{"formula": "Ba3Mg2Ag4Zn2", "space_group": "P-3m1", "property": "Bader charges", "method": {"name": "r²SCAN, with Bader's analysis of the density", "program": "our DFT code", "known_error": "In our tests on over 100 crystals, our DFT code's and VASP's mean charges of an element differed by 0.01 e in the median, and by about 0.3 e at most, in perchlorates, where our DFT code's match a calculation with all the electrons."}, "notes": ["Sites are numbered by element in the order of the structure's list, and are given only where an element's atoms differ by 0.05 e or more.", "A Bader charge is not an oxidation state: in a salt it's usually smaller, and in an alloy it also counts how the atoms share the space.", "Our own script averages the atoms' charges, and gives any maximum of the density on a bond between two like atoms of a non-metal or metalloid to those atoms.", "Electrons between the atoms, as in an electride, count as an atom's unless the density has a maximum there."], "values": {"mean_charges_e": {"Ba": 1.21, "Mg": 1.24, "Ag": -1.35, "Zn": -0.35}, "charges_of_unlike_sites_e": {"Ag1": -0.85, "Ag2": -1.85}, "mean_basin_volumes_Å3": {"Ba": 30.2, "Mg": 12.1, "Ag": 39.2, "Zn": 25.5}}, "structure": {"cell": {"a": 4.686, "c": 16.965}, "sites": [["Ba", "1a", 0, 0, 0], ["Ba", "2c", 0, 0, 0.2704], ["Mg", "2d", "1/3", "2/3", 0.4424], ["Ag", "2d", "1/3", "2/3", 0.1347], ["Ag", "2d", "1/3", "2/3", 0.6045], ["Zn", "2d", "1/3", "2/3", 0.8647]], "relaxed_in": "r²SCAN", "starting_structure": "a calculated one from the Alexandria database"}, "ground_state": {"method": "r²SCAN", "program": "our DFT code", "energy_above_hull_meV_per_atom": 88, "magnetic_order": "none"}, "run_times": {"this_property": ["Our DFT code, r²SCAN single point with Bader charges (11 atoms, 324 k-points): 28 s on 4 vCPUs (AMD EPYC)."]}}